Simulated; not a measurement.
{"material": "amorphous B₀.₆Nd₀.₄O₁.₅ on GaN", "family": "amorphous insulators on GaN and silicon carbide", "design": {"channel": "GaN", "host": "B", "guest": "Nd", "share": 0.4, "nitrogen": 0}, "what": "one periodic stack of amorphous B₀.₆Nd₀.₄O₁.₅ and GaN(0001), with two interfaces", "formula": "Ga120Nd19B29H18N120O81", "method": "Quenched from the melt with the learned potential PET-MAD, and partly relaxed in r²SCAN (our DFT code) with the channel's inner planes held. The barriers use this stack's line-up, HSE06 edges for the channel, and dielectric-dependent PBE0 edges for the vibrating glass. The channel is two mirrored halves, whose backs are capped with hydrogen and face each other across a gap.", "check_against_measurements": {"summary": "Barriers for holes were compared with 18 photoemission values from three groups, mostly of simple oxides on GaN. A change of insulator within one group's values was 0.63 eV off, against 1.03 eV for predicting no change, but among the metal oxides alone it was hardly better than predicting no change. Barriers for electrons failed the same check (1.6 eV off, no better than no change), and oxynitrides, the interface's own dipole and the other properties are unchecked.", "properties": {"barrier for holes": {"bar": "missed, with an error in a change of 0.63 eV, where 0.5 was allowed and predicting no change gives 1.03", "least_change_taken_as_resolved": "0.65 eV"}}, "failed": {"barrier for electrons": "an error in a change of 1.63 eV, against a bar of 0.50 and 1.60 for predicting no change"}}, "known_limit": "Against 12 measured cases on GaN and SiC, ten of this method's conduction edges were within about 0.8 eV, as often high as low. MgO's was about 3 eV too low, and that of an oxide of Al and Ti 1.5 eV too high. So a change in the barrier for electrons between insulators was no better than predicting none. Where our DFT code holds a lanthanide's 4f shell in the core, it uses pslibrary's PAW files with an added f projector. That projector was set by agreement with VASP, so a repeat in VASP isn't wholly independent.", "caveats": ["The learned potential treated Nd as La. DFT has Nd with its 4f shell in the core, so the edges leave out any 4f levels.", "By our own rule, a cell is partly crystallised if its cations' strongest Bragg peak is over half a perfect crystal's. Glassy ones have 0.15 to 0.4 of it, and some lie between.", "The hybrid's gaps of these glasses can miss those of real films by about 2 eV either way. Silica's is 9.9 eV against a measured 8.9 (Afanas'ev and Stesmans, 2000), and MgO's barriers on GaN are 2.3 eV for holes and 0.1 for electrons, against a measured 1.2 and 2.8 (Supardan and colleagues, 2019)."], "quench_ps": 13.8, "partly_crystallised": false, "strongest_bragg_peak_of_the_cations": 0.137, "barriers_ev": {"electrons": 3.195, "holes": 0.787}, "r2scan_gap_at_one_k_point_ev": 2.165, "largest_force_left_ev_angstrom": 0.237, "structure_from_learned_potential": {"lattice_angstrom": [[9.567, 5.524, 0.0], [-9.567, 5.524, 0.0], [0.0, 0.0, 47.637]], "sites_fractional": [["Ga", 0.9982, 0.5021, 0.5893], ["Ga", 0.1627, 0.8282, 0.5902], ["Ga", 0.0016, 0.0024, 0.5875], ["Ga", 0.1676, 0.3424, 0.5869], ["Ga", 0.333, 0.6683, 0.5868], ["Ga", 0.3272, 0.1625, 0.5895], ["Ga", 0.4974, 0.4973, 0.5875], ["Ga", 0.6692, 0.8315, 0.588], ["Ga", 0.5024, 0.0041, 0.5894], ["Ga", 0.6612, 0.3273, 0.5874], ["Ga", 0.8291, 0.6674, 0.5886], ["Ga", 0.832, 0.1635, 0.5912], ["N", 0.1645, 0.6656, 0.575], ["N", 0.3302, 0.9957, 0.5768], ["N", 0.1671, 0.1732, 0.5751], ["N", 0.3359, 0.5033, 0.5737], ["N", 0.5029, 0.8369, 0.5766], ["N", 0.4944, 0.3276, 0.5754], ["N", 0.6634, 0.6639, 0.5745], ["N", 0.8337, 1.0, 0.5754], ["N", 0.6688, 0.1652, 0.575], ["N", 0.8289, 0.4993, 0.5766], ["N", 0.9994, 0.8323, 0.5759], ["N", 0.9949, 0.3338, 0.5762], ["Ga", 0.166, 0.6666, 0.5342], ["Ga", 0.3329, 0.9992, 0.535], ["Ga", 0.1672, 0.1678, 0.5342], ["Ga", 0.3339, 0.5003, 0.5335], ["Ga", 0.5009, 0.8344, 0.5347], ["Ga", 0.4989, 0.3322, 0.5343], ["Ga", 0.6663, 0.6664, 0.5339], ["Ga", 0.8335, 0.0008, 0.5345], ["Ga", 0.6675, 0.1661, 0.5344], ["Ga", 0.8329, 0.5, 0.5347], ["Ga", 0.0003, 0.8331, 0.5346], ["Ga", 0.9984, 0.3329, 0.5348], ["N", 0.0, 0.5, 0.521], ["N", 0.1667, 0.8333, 0.521], ["N", 0.0, 0.0, 0.521], ["N", 0.1667, 0.3333, 0.521], ["N", 0.3333, 0.6667, 0.521], ["N", 0.3333, 0.1667, 0.521], ["N", 0.5, 0.5, 0.521], ["N", 0.6667, 0.8333, 0.521], ["N", 0.5, 0.0, 0.521], ["N", 0.6667, 0.3333, 0.521], ["N", 0.8333, 0.6667, 0.521], ["N", 0.8333, 0.1667, 0.521], ["Ga", 0.0, 0.5, 0.48], ["Ga", 0.1667, 0.8333, 0.48], ["Ga", 0.0, 0.0, 0.48], ["Ga", 0.1667, 0.3333, 0.48], ["Ga", 0.3333, 0.6667, 0.48], ["Ga", 0.3333, 0.1667, 0.48], ["Ga", 0.5, 0.5, 0.48], ["Ga", 0.6667, 0.8333, 0.48], ["Ga", 0.5, 0.0, 0.48], ["Ga", 0.6667, 0.3333, 0.48], ["Ga", 0.8333, 0.6667, 0.48], ["Ga", 0.8333, 0.1667, 0.48], ["N", 0.1667, 0.6667, 0.4665], ["N", 0.3333, 1.0, 0.4665], ["N", 0.1667, 0.1667, 0.4665], ["N", 0.3333, 0.5, 0.4665], ["N", 0.5, 0.8333, 0.4665], ["N", 0.5, 0.3333, 0.4665], ["N", 0.6667, 0.6667, 0.4665], ["N", 0.8333, 1.0, 0.4665], ["N", 0.6667, 0.1667, 0.4665], ["N", 0.8333, 0.5, 0.4665], ["N", 0.0, 0.8333, 0.4665], ["N", 1.0, 0.3333, 0.4665], ["Ga", 0.1667, 0.6667, 0.4254], ["Ga", 0.3333, 1.0, 0.4254], ["Ga", 0.1667, 0.1667, 0.4254], ["Ga", 0.3333, 0.5, 0.4254], ["Ga", 0.5, 0.8333, 0.4254], ["Ga", 0.5, 0.3333, 0.4254], ["Ga", 0.6667, 0.6667, 0.4254], ["Ga", 0.8333, 1.0, 0.4254], ["Ga", 0.6667, 0.1667, 0.4254], ["Ga", 0.8333, 0.5, 0.4254], ["Ga", 0.0, 0.8333, 0.4254], ["Ga", 1.0, 0.3333, 0.4254], ["N", 0.0, 0.5, 0.412], ["N", 0.1667, 0.8333, 0.412], ["N", 0.0, 0.0, 0.412], ["N", 0.1667, 0.3333, 0.412], ["N", 0.3333, 0.6667, 0.412], ["N", 0.3333, 0.1667, 0.412], ["N", 0.5, 0.5, 0.412], ["N", 0.6667, 0.8333, 0.412], ["N", 0.5, 0.0, 0.412], ["N", 0.6667, 0.3333, 0.412], ["N", 0.8333, 0.6667, 0.412], ["N", 0.8333, 0.1667, 0.412], ["Ga", 0.0, 0.5, 0.3709], ["Ga", 0.1667, 0.8333, 0.3709], ["Ga", 0.0, 0.0, 0.3709], ["Ga", 0.1667, 0.3333, 0.3709], ["Ga", 0.3333, 0.6667, 0.3709], ["Ga", 0.3333, 0.1667, 0.3709], ["Ga", 0.5, 0.5, 0.3709], ["Ga", 0.6667, 0.8333, 0.3709], ["Ga", 0.5, 0.0, 0.3709], ["Ga", 0.6667, 0.3333, 0.3709], ["Ga", 0.8333, 0.6667, 0.3709], ["Ga", 0.8333, 0.1667, 0.3709], ["N", 0.1667, 0.6667, 0.3575], ["N", 0.3333, 1.0, 0.3575], ["N", 0.1667, 0.1667, 0.3575], ["N", 0.3333, 0.5, 0.3575], ["N", 0.5, 0.8333, 0.3575], ["N", 0.5, 0.3333, 0.3575], ["N", 0.6667, 0.6667, 0.3575], ["N", 0.8333, 1.0, 0.3575], ["N", 0.6667, 0.1667, 0.3575], ["N", 0.8333, 0.5, 0.3575], ["N", 0.0, 0.8333, 0.3575], ["N", 1.0, 0.3333, 0.3575], ["H", 0.3333, 1.0, 0.3361], ["H", 0.1667, 0.1667, 0.3361], ["H", 0.3333, 0.5, 0.3361], ["H", 0.5, 0.8333, 0.3361], ["H", 0.6667, 0.6667, 0.3361], ["H", 0.6667, 0.1667, 0.3361], ["H", 0.8333, 0.5, 0.3361], ["H", 0.0, 0.8333, 0.3361], ["H", 1.0, 0.3333, 0.3361], ["Ga", 0.9933, 0.4986, 0.9987], ["Ga", 0.1677, 0.8268, 0.9974], ["Ga", 0.0033, 0.9973, 0.0017], ["Ga", 0.1564, 0.3257, 0.0001], ["Ga", 0.3263, 0.656, 0.0016], ["Ga", 0.3311, 0.1673, 0.9963], ["Ga", 0.5038, 0.5005, 0.9989], ["Ga", 0.6651, 0.832, 0.008], ["Ga", 0.5065, 0.0054, 0.0015], ["Ga", 0.6683, 0.3367, 0.0003], ["Ga", 0.8378, 0.6741, 0.0011], ["Ga", 0.8324, 0.1682, 0.0016], ["N", 0.1619, 0.6603, 0.0136], ["N", 0.3347, 0.0007, 0.0108], ["N", 0.167, 0.1647, 0.0133], ["N", 0.3319, 0.4911, 0.0133], ["N", 0.4963, 0.8311, 0.0136], ["N", 0.4977, 0.3308, 0.012], ["N", 0.6668, 0.6662, 0.0144], ["N", 0.834, 0.9998, 0.0138], ["N", 0.668, 0.1704, 0.0145], ["N", 0.832, 0.5052, 0.0138], ["N", 0.0071, 0.8337, 0.0141], ["N", 0.9952, 0.3345, 0.0138], ["Ga", 0.1649, 0.6658, 0.0543], ["Ga", 0.3322, 0.0004, 0.0533], ["Ga", 0.1681, 0.1672, 0.0543], ["Ga", 0.3332, 0.4981, 0.0543], ["Ga", 0.4975, 0.8329, 0.0556], ["Ga", 0.499, 0.3322, 0.0536], ["Ga", 0.6665, 0.6642, 0.0557], ["Ga", 0.8355, 0.0018, 0.0557], ["Ga", 0.667, 0.1679, 0.0552], ["Ga", 0.8338, 0.5005, 0.0545], ["Ga", 0.0017, 0.833, 0.0547], ["Ga", 0.0002, 0.3348, 0.0547], ["N", 0.0, 0.5, 0.068], ["N", 0.1667, 0.8333, 0.068], ["N", 0.0, 0.0, 0.068], ["N", 0.1667, 0.3333, 0.068], ["N", 0.3333, 0.6667, 0.068], ["N", 0.3333, 0.1667, 0.068], ["N", 0.5, 0.5, 0.068], ["N", 0.6667, 0.8333, 0.068], ["N", 0.5, 0.0, 0.068], ["N", 0.6667, 0.3333, 0.068], ["N", 0.8333, 0.6667, 0.068], ["N", 0.8333, 0.1667, 0.068], ["Ga", 0.0, 0.5, 0.109], ["Ga", 0.1667, 0.8333, 0.109], ["Ga", 0.0, 0.0, 0.109], ["Ga", 0.1667, 0.3333, 0.109], ["Ga", 0.3333, 0.6667, 0.109], ["Ga", 0.3333, 0.1667, 0.109], ["Ga", 0.5, 0.5, 0.109], ["Ga", 0.6667, 0.8333, 0.109], ["Ga", 0.5, 0.0, 0.109], ["Ga", 0.6667, 0.3333, 0.109], ["Ga", 0.8333, 0.6667, 0.109], ["Ga", 0.8333, 0.1667, 0.109], ["N", 0.1667, 0.6667, 0.1225], ["N", 0.3333, 1.0, 0.1225], ["N", 0.1667, 0.1667, 0.1225], ["N", 0.3333, 0.5, 0.1225], ["N", 0.5, 0.8333, 0.1225], ["N", 0.5, 0.3333, 0.1225], ["N", 0.6667, 0.6667, 0.1225], ["N", 0.8333, 1.0, 0.1225], ["N", 0.6667, 0.1667, 0.1225], ["N", 0.8333, 0.5, 0.1225], ["N", 0.0, 0.8333, 0.1225], ["N", 1.0, 0.3333, 0.1225], ["Ga", 0.1667, 0.6667, 0.1636], ["Ga", 0.3333, 1.0, 0.1636], ["Ga", 0.1667, 0.1667, 0.1636], ["Ga", 0.3333, 0.5, 0.1636], ["Ga", 0.5, 0.8333, 0.1636], ["Ga", 0.5, 0.3333, 0.1636], ["Ga", 0.6667, 0.6667, 0.1636], ["Ga", 0.8333, 1.0, 0.1636], ["Ga", 0.6667, 0.1667, 0.1636], ["Ga", 0.8333, 0.5, 0.1636], ["Ga", 0.0, 0.8333, 0.1636], ["Ga", 1.0, 0.3333, 0.1636], ["N", 0.0, 0.5, 0.177], ["N", 0.1667, 0.8333, 0.177], ["N", 0.0, 0.0, 0.177], ["N", 0.1667, 0.3333, 0.177], ["N", 0.3333, 0.6667, 0.177], ["N", 0.3333, 0.1667, 0.177], ["N", 0.5, 0.5, 0.177], ["N", 0.6667, 0.8333, 0.177], ["N", 0.5, 0.0, 0.177], ["N", 0.6667, 0.3333, 0.177], ["N", 0.8333, 0.6667, 0.177], ["N", 0.8333, 0.1667, 0.177], ["Ga", 0.0, 0.5, 0.2181], ["Ga", 0.1667, 0.8333, 0.2181], ["Ga", 0.0, 0.0, 0.2181], ["Ga", 0.1667, 0.3333, 0.2181], ["Ga", 0.3333, 0.6667, 0.2181], ["Ga", 0.3333, 0.1667, 0.2181], ["Ga", 0.5, 0.5, 0.2181], ["Ga", 0.6667, 0.8333, 0.2181], ["Ga", 0.5, 0.0, 0.2181], ["Ga", 0.6667, 0.3333, 0.2181], ["Ga", 0.8333, 0.6667, 0.2181], ["Ga", 0.8333, 0.1667, 0.2181], ["N", 0.1667, 0.6667, 0.2315], ["N", 0.3333, 1.0, 0.2315], ["N", 0.1667, 0.1667, 0.2315], ["N", 0.3333, 0.5, 0.2315], ["N", 0.5, 0.8333, 0.2315], ["N", 0.5, 0.3333, 0.2315], ["N", 0.6667, 0.6667, 0.2315], ["N", 0.8333, 1.0, 0.2315], ["N", 0.6667, 0.1667, 0.2315], ["N", 0.8333, 0.5, 0.2315], ["N", 0.0, 0.8333, 0.2315], ["N", 1.0, 0.3333, 0.2315], ["H", 0.3333, 1.0, 0.2529], ["H", 0.1667, 0.1667, 0.2529], ["H", 0.3333, 0.5, 0.2529], ["H", 0.5, 0.8333, 0.2529], ["H", 0.6667, 0.6667, 0.2529], ["H", 0.6667, 0.1667, 0.2529], ["H", 0.8333, 0.5, 0.2529], ["H", 0.0, 0.8333, 0.2529], ["H", 1.0, 0.3333, 0.2529], ["Nd", 0.4027, 0.5303, 0.7139], ["O", 0.9288, 0.4292, 0.6879], ["Nd", 0.0468, 0.5913, 0.9121], ["O", 0.8547, 0.1142, 0.6947], ["Nd", 0.7304, 0.451, 0.667], ["O", 0.5224, 0.4585, 0.6746], ["O", 0.403, 0.5183, 0.7663], ["O", 0.3661, 0.6413, 0.8021], ["O", 0.8092, 0.5039, 0.9236], ["O", 0.2955, 0.616, 0.9056], ["O", 0.8406, 0.7237, 0.9635], ["O", 0.5944, 0.9769, 0.7292], ["B", 0.8166, 0.7516, 0.8169], ["O", 0.2245, 0.213, 0.9138], ["O", 0.9818, 0.8846, 0.7687], ["B", 0.3484, 0.5648, 0.885], ["Nd", 0.0158, 0.2108, 0.7928], ["B", 0.6826, 0.0659, 0.95], ["O", 0.7603, 0.7813, 0.7445], ["B", 0.8115, 0.4459, 0.9493], ["O", 0.7544, 0.6529, 0.705], ["O", 0.3568, 0.5139, 0.659], ["O", 0.4347, 0.511, 0.8938], ["O", 0.0186, 0.5091, 0.8649], ["O", 0.8786, 0.3145, 0.7768], ["B", 0.9129, 0.8519, 0.9496], ["O", 0.0284, 0.0229, 0.6256], ["B", 0.0361, 0.5618, 0.6939], ["O", 0.4124, 0.7436, 0.7332], ["O", 0.8075, 0.1403, 0.963], ["O", 0.9157, 0.8558, 0.8337], ["O", 0.0189, 0.5454, 0.7962], ["B", 0.7165, 0.7342, 0.689], ["B", 0.4743, 0.8663, 0.7182], ["O", 0.5301, 0.5276, 0.9607], ["O", 0.0966, 0.1013, 0.8324], ["B", 0.985, 0.3772, 0.873], ["O", 0.1834, 0.4023, 0.6245], ["O", 0.19, 0.824, 0.8946], ["O", 0.5635, 0.2416, 0.7514], ["B", 0.5772, 0.3347, 0.7308], ["O", 0.3633, 0.0801, 0.7982], ["O", 0.639, 0.2927, 0.6258], ["O", 0.5262, 0.0355, 0.6284], ["B", 0.9631, 0.9967, 0.8339], ["O", 0.6908, 0.3551, 0.9622], ["O", 0.5798, 0.8991, 0.8812], ["B", 0.7787, 0.6724, 0.7345], ["O", 0.1066, 0.6047, 0.7175], ["O", 0.7715, 0.403, 0.8071], ["O", 0.2817, 0.1271, 0.6277], ["B", 0.3709, 0.961, 0.7921], ["O", 0.7864, 0.6176, 0.8218], ["B", 0.7043, 0.482, 0.8122], ["O", 0.8639, 0.047, 0.8325], ["O", 0.4224, 0.8984, 0.8465], ["B", 0.2936, 0.955, 0.8991], ["O", 0.3329, 0.6548, 0.6253], ["Nd", 0.022, 0.0265, 0.7274], ["Nd", 0.0685, 0.7254, 0.7562], ["B", 0.156, 0.1068, 0.6368], ["O", 0.8859, 0.8547, 0.9221], ["O", 0.1426, 0.7879, 0.6292], ["O", 0.9963, 0.5304, 0.6285], ["O", 0.9153, 0.0809, 0.8806], ["Nd", 0.5626, 0.8207, 0.7729], ["Nd", 0.9743, 0.1349, 0.9261], ["O", 0.5548, 0.0087, 0.9628], ["B", 0.4738, 0.9239, 0.8722], ["O", 0.3007, 0.539, 0.8584], ["O", 0.2546, 0.8313, 0.7907], ["O", 0.1805, 0.8009, 0.9601], ["O", 0.8114, 0.8081, 0.6674], ["B", 0.6015, 0.1687, 0.6401], ["O", 0.2673, 0.388, 0.8059], ["B", 0.2201, 0.2184, 0.687], ["Nd", 0.3807, 0.2812, 0.7733], ["Nd", 0.675, 0.6309, 0.9227], ["O", 0.5964, 0.7991, 0.9244], ["O", 0.6024, 0.7442, 0.6922], ["O", 0.0074, 0.3531, 0.9002], ["Nd", 0.997, 0.2842, 0.6627], ["O", 0.1522, 0.1786, 0.6605], ["O", 0.3224, 0.6354, 0.9639], ["B", 0.778, 0.774, 0.6389], ["O", 0.1457, 0.1928, 0.7591], ["B", 0.8974, 0.1313, 0.857], ["O", 0.2628, 0.136, 0.6986], ["O", 0.4345, 0.2185, 0.8567], ["B", 0.2778, 0.1487, 0.9306], ["O", 0.833, 0.1539, 0.6297], ["O", 0.4316, 0.9879, 0.8925], ["O", 0.9453, 0.4867, 0.9602], ["B", 0.2904, 0.5263, 0.6351], ["O", 0.4979, 0.3973, 0.7317], ["O", 0.5035, 0.4841, 0.6256], ["Nd", 0.2999, 0.302, 0.8559], ["O", 0.7569, 0.7839, 0.795], ["O", 0.4275, 0.882, 0.6923], ["B", 0.6271, 0.9104, 0.9085], ["B", 0.4634, 0.4829, 0.6523], ["O", 0.0726, 0.6631, 0.6709], ["O", 0.5642, 0.4056, 0.8114], ["B", 0.3441, 0.5162, 0.7919], ["Nd", 0.3129, 0.4449, 0.9394], ["O", 0.1132, 0.2999, 0.9627], ["Nd", 0.2472, 0.9228, 0.6807], ["O", 0.1078, 0.8748, 0.7168], ["O", 0.9224, 0.2674, 0.8526], ["O", 0.6397, 0.1813, 0.6674], ["Nd", 0.2157, 0.6717, 0.8312], ["O", 0.3196, 0.1948, 0.9577], ["O", 0.1961, 0.3136, 0.7002], ["O", 0.992, 0.9778, 0.9632], ["O", 0.2923, 0.0415, 0.9196], ["O", 0.8441, 0.9991, 0.7682], ["B", 0.8467, 0.8666, 0.7705], ["B", 0.895, 0.4261, 0.7931], ["Nd", 0.6601, 0.9658, 0.6665], ["Nd", 0.7524, 0.2167, 0.7307], ["O", 0.6731, 0.3571, 0.7103], ["O", 0.8153, 0.6839, 0.6276], ["O", 0.8273, 0.6027, 0.7485], ["Nd", 0.556, 0.1736, 0.8274], ["B", 0.07, 0.6579, 0.6413], ["O", 0.6931, 0.0433, 0.9214], ["Nd", 0.3641, 0.8184, 0.9374], ["O", 0.7024, 0.8272, 0.6266], ["O", 0.5053, 0.9812, 0.7909]]}, "structure_after_r2scan": {"lattice_angstrom": [[9.567, 5.524, 0.0], [-9.567, 5.524, 0.0], [0.0, 0.0, 47.637]], "sites_fractional": [["Ga", 0.9999, 0.5066, 0.5899], ["Ga", 0.1667, 0.8316, 0.5901], ["Ga", 0.0026, 0.003, 0.5873], ["Ga", 0.1692, 0.3417, 0.5884], ["Ga", 0.3333, 0.6669, 0.5878], ["Ga", 0.327, 0.1633, 0.5902], ["Ga", 0.5005, 0.498, 0.5868], ["Ga", 0.6708, 0.8325, 0.589], ["Ga", 0.5048, 0.005, 0.5898], ["Ga", 0.6632, 0.3287, 0.5887], ["Ga", 0.8314, 0.6692, 0.5891], ["Ga", 0.8359, 0.1654, 0.5928], ["N", 0.1675, 0.6679, 0.5751], ["N", 0.3337, 0.9989, 0.5769], ["N", 0.1682, 0.1741, 0.5751], ["N", 0.3361, 0.5023, 0.5742], ["N", 0.5034, 0.8362, 0.5771], ["N", 0.4958, 0.3263, 0.5756], ["N", 0.666, 0.6665, 0.5745], ["N", 0.8344, 0.0013, 0.5757], ["N", 0.672, 0.1669, 0.5756], ["N", 0.8293, 0.5003, 0.5766], ["N", 0.0022, 0.8338, 0.5757], ["N", 0.9984, 0.3371, 0.5773], ["Ga", 0.1665, 0.6669, 0.5345], ["Ga", 0.3334, 0.9998, 0.5353], ["Ga", 0.1676, 0.1683, 0.5345], ["Ga", 0.3335, 0.5, 0.5339], ["Ga", 0.5009, 0.8342, 0.5352], ["Ga", 0.4991, 0.3315, 0.5347], ["Ga", 0.667, 0.6671, 0.5341], ["Ga", 0.8334, 0.001, 0.5349], ["Ga", 0.6682, 0.1666, 0.535], ["Ga", 0.8327, 0.5001, 0.5351], ["Ga", 0.0005, 0.8331, 0.5347], ["Ga", 0.9988, 0.3333, 0.5355], ["N", 0.0, 0.5, 0.521], ["N", 0.1667, 0.8333, 0.521], ["N", 0.0, 0.0, 0.521], ["N", 0.1667, 0.3333, 0.521], ["N", 0.3333, 0.6667, 0.521], ["N", 0.3333, 0.1667, 0.521], ["N", 0.5, 0.5, 0.521], ["N", 0.6667, 0.8333, 0.521], ["N", 0.5, 0.0, 0.521], ["N", 0.6667, 0.3333, 0.521], ["N", 0.8333, 0.6667, 0.521], ["N", 0.8333, 0.1667, 0.521], ["Ga", 0.0, 0.5, 0.48], ["Ga", 0.1667, 0.8333, 0.48], ["Ga", 0.0, 0.0, 0.48], ["Ga", 0.1667, 0.3333, 0.48], ["Ga", 0.3333, 0.6667, 0.48], ["Ga", 0.3333, 0.1667, 0.48], ["Ga", 0.5, 0.5, 0.48], ["Ga", 0.6667, 0.8333, 0.48], ["Ga", 0.5, 0.0, 0.48], ["Ga", 0.6667, 0.3333, 0.48], ["Ga", 0.8333, 0.6667, 0.48], ["Ga", 0.8333, 0.1667, 0.48], ["N", 0.1667, 0.6667, 0.4665], ["N", 0.3333, 1.0, 0.4665], ["N", 0.1667, 0.1667, 0.4665], ["N", 0.3333, 0.5, 0.4665], ["N", 0.5, 0.8333, 0.4665], ["N", 0.5, 0.3333, 0.4665], ["N", 0.6667, 0.6667, 0.4665], ["N", 0.8333, 1.0, 0.4665], ["N", 0.6667, 0.1667, 0.4665], ["N", 0.8333, 0.5, 0.4665], ["N", 0.0, 0.8333, 0.4665], ["N", 1.0, 0.3333, 0.4665], ["Ga", 0.1667, 0.6667, 0.4254], ["Ga", 0.3333, 1.0, 0.4254], ["Ga", 0.1667, 0.1667, 0.4254], ["Ga", 0.3333, 0.5, 0.4254], ["Ga", 0.5, 0.8333, 0.4254], ["Ga", 0.5, 0.3333, 0.4254], ["Ga", 0.6667, 0.6667, 0.4254], ["Ga", 0.8333, 1.0, 0.4254], ["Ga", 0.6667, 0.1667, 0.4254], ["Ga", 0.8333, 0.5, 0.4254], ["Ga", 0.0, 0.8333, 0.4254], ["Ga", 1.0, 0.3333, 0.4254], ["N", 0.0, 0.5, 0.412], ["N", 0.1667, 0.8333, 0.412], ["N", 0.0, 0.0, 0.412], ["N", 0.1667, 0.3333, 0.412], ["N", 0.3333, 0.6667, 0.412], ["N", 0.3333, 0.1667, 0.412], ["N", 0.5, 0.5, 0.412], ["N", 0.6667, 0.8333, 0.412], ["N", 0.5, 0.0, 0.412], ["N", 0.6667, 0.3333, 0.412], ["N", 0.8333, 0.6667, 0.412], ["N", 0.8333, 0.1667, 0.412], ["Ga", 0.0, 0.5, 0.3709], ["Ga", 0.1667, 0.8333, 0.3709], ["Ga", 0.0, 0.0, 0.3709], ["Ga", 0.1667, 0.3333, 0.3709], ["Ga", 0.3333, 0.6667, 0.3709], ["Ga", 0.3333, 0.1667, 0.3709], ["Ga", 0.5, 0.5, 0.3709], ["Ga", 0.6667, 0.8333, 0.3709], ["Ga", 0.5, 0.0, 0.3709], ["Ga", 0.6667, 0.3333, 0.3709], ["Ga", 0.8333, 0.6667, 0.3709], ["Ga", 0.8333, 0.1667, 0.3709], ["N", 0.1667, 0.6667, 0.3575], ["N", 0.3333, 1.0, 0.3575], ["N", 0.1667, 0.1667, 0.3575], ["N", 0.3333, 0.5, 0.3575], ["N", 0.5, 0.8333, 0.3575], ["N", 0.5, 0.3333, 0.3575], ["N", 0.6667, 0.6667, 0.3575], ["N", 0.8333, 1.0, 0.3575], ["N", 0.6667, 0.1667, 0.3575], ["N", 0.8333, 0.5, 0.3575], ["N", 0.0, 0.8333, 0.3575], ["N", 1.0, 0.3333, 0.3575], ["H", 0.3333, 1.0, 0.3361], ["H", 0.1667, 0.1667, 0.3361], ["H", 0.3333, 0.5, 0.3361], ["H", 0.5, 0.8333, 0.3361], ["H", 0.6667, 0.6667, 0.3361], ["H", 0.6667, 0.1667, 0.3361], ["H", 0.8333, 0.5, 0.3361], ["H", 0.0, 0.8333, 0.3361], ["H", 1.0, 0.3333, 0.3361], ["Ga", 0.9929, 0.4996, 0.9978], ["Ga", 0.1722, 0.8303, 0.9981], ["Ga", 0.0037, 0.9988, 0.0011], ["Ga", 0.1545, 0.3263, 0.999], ["Ga", 0.3245, 0.6553, 0.0005], ["Ga", 0.3306, 0.1685, 0.996], ["Ga", 0.5031, 0.502, 0.9983], ["Ga", 0.6644, 0.8324, 0.0074], ["Ga", 0.5037, 0.0035, 0.9997], ["Ga", 0.6683, 0.3379, 0.9995], ["Ga", 0.8374, 0.676, 0.0006], ["Ga", 0.8312, 0.1671, 0.0004], ["N", 0.1609, 0.659, 0.0136], ["N", 0.3374, 0.0055, 0.0115], ["N", 0.1667, 0.1661, 0.0131], ["N", 0.3307, 0.4907, 0.0131], ["N", 0.4951, 0.831, 0.0132], ["N", 0.4981, 0.3324, 0.0117], ["N", 0.6662, 0.6667, 0.0144], ["N", 0.834, 0.0002, 0.0137], ["N", 0.6666, 0.1695, 0.0135], ["N", 0.8324, 0.5067, 0.0134], ["N", 0.0076, 0.835, 0.0138], ["N", 0.9929, 0.3342, 0.0132], ["Ga", 0.1647, 0.6652, 0.0541], ["Ga", 0.3333, 0.0015, 0.0532], ["Ga", 0.1682, 0.1676, 0.0539], ["Ga", 0.3329, 0.4978, 0.0539], ["Ga", 0.497, 0.833, 0.0551], ["Ga", 0.4989, 0.3324, 0.0532], ["Ga", 0.6663, 0.6642, 0.0554], ["Ga", 0.8354, 0.002, 0.0553], ["Ga", 0.6666, 0.1676, 0.0544], ["Ga", 0.834, 0.5009, 0.0541], ["Ga", 0.0018, 0.8333, 0.0544], ["Ga", 0.9998, 0.3348, 0.0541], ["N", 0.0, 0.5, 0.068], ["N", 0.1667, 0.8333, 0.068], ["N", 0.0, 0.0, 0.068], ["N", 0.1667, 0.3333, 0.068], ["N", 0.3333, 0.6667, 0.068], ["N", 0.3333, 0.1667, 0.068], ["N", 0.5, 0.5, 0.068], ["N", 0.6667, 0.8333, 0.068], ["N", 0.5, 0.0, 0.068], ["N", 0.6667, 0.3333, 0.068], ["N", 0.8333, 0.6667, 0.068], ["N", 0.8333, 0.1667, 0.068], ["Ga", 0.0, 0.5, 0.109], ["Ga", 0.1667, 0.8333, 0.109], ["Ga", 0.0, 0.0, 0.109], ["Ga", 0.1667, 0.3333, 0.109], ["Ga", 0.3333, 0.6667, 0.109], ["Ga", 0.3333, 0.1667, 0.109], ["Ga", 0.5, 0.5, 0.109], ["Ga", 0.6667, 0.8333, 0.109], ["Ga", 0.5, 0.0, 0.109], ["Ga", 0.6667, 0.3333, 0.109], ["Ga", 0.8333, 0.6667, 0.109], ["Ga", 0.8333, 0.1667, 0.109], ["N", 0.1667, 0.6667, 0.1225], ["N", 0.3333, 1.0, 0.1225], ["N", 0.1667, 0.1667, 0.1225], ["N", 0.3333, 0.5, 0.1225], ["N", 0.5, 0.8333, 0.1225], ["N", 0.5, 0.3333, 0.1225], ["N", 0.6667, 0.6667, 0.1225], ["N", 0.8333, 1.0, 0.1225], ["N", 0.6667, 0.1667, 0.1225], ["N", 0.8333, 0.5, 0.1225], ["N", 0.0, 0.8333, 0.1225], ["N", 1.0, 0.3333, 0.1225], ["Ga", 0.1667, 0.6667, 0.1636], ["Ga", 0.3333, 1.0, 0.1636], ["Ga", 0.1667, 0.1667, 0.1636], ["Ga", 0.3333, 0.5, 0.1636], ["Ga", 0.5, 0.8333, 0.1636], ["Ga", 0.5, 0.3333, 0.1636], ["Ga", 0.6667, 0.6667, 0.1636], ["Ga", 0.8333, 1.0, 0.1636], ["Ga", 0.6667, 0.1667, 0.1636], ["Ga", 0.8333, 0.5, 0.1636], ["Ga", 0.0, 0.8333, 0.1636], ["Ga", 1.0, 0.3333, 0.1636], ["N", 0.0, 0.5, 0.177], ["N", 0.1667, 0.8333, 0.177], ["N", 0.0, 0.0, 0.177], ["N", 0.1667, 0.3333, 0.177], ["N", 0.3333, 0.6667, 0.177], ["N", 0.3333, 0.1667, 0.177], ["N", 0.5, 0.5, 0.177], ["N", 0.6667, 0.8333, 0.177], ["N", 0.5, 0.0, 0.177], ["N", 0.6667, 0.3333, 0.177], ["N", 0.8333, 0.6667, 0.177], ["N", 0.8333, 0.1667, 0.177], ["Ga", 0.0, 0.5, 0.2181], ["Ga", 0.1667, 0.8333, 0.2181], ["Ga", 0.0, 0.0, 0.2181], ["Ga", 0.1667, 0.3333, 0.2181], ["Ga", 0.3333, 0.6667, 0.2181], ["Ga", 0.3333, 0.1667, 0.2181], ["Ga", 0.5, 0.5, 0.2181], ["Ga", 0.6667, 0.8333, 0.2181], ["Ga", 0.5, 0.0, 0.2181], ["Ga", 0.6667, 0.3333, 0.2181], ["Ga", 0.8333, 0.6667, 0.2181], ["Ga", 0.8333, 0.1667, 0.2181], ["N", 0.1667, 0.6667, 0.2315], ["N", 0.3333, 1.0, 0.2315], ["N", 0.1667, 0.1667, 0.2315], ["N", 0.3333, 0.5, 0.2315], ["N", 0.5, 0.8333, 0.2315], ["N", 0.5, 0.3333, 0.2315], ["N", 0.6667, 0.6667, 0.2315], ["N", 0.8333, 1.0, 0.2315], ["N", 0.6667, 0.1667, 0.2315], ["N", 0.8333, 0.5, 0.2315], ["N", 0.0, 0.8333, 0.2315], ["N", 1.0, 0.3333, 0.2315], ["H", 0.3333, 1.0, 0.2529], ["H", 0.1667, 0.1667, 0.2529], ["H", 0.3333, 0.5, 0.2529], ["H", 0.5, 0.8333, 0.2529], ["H", 0.6667, 0.6667, 0.2529], ["H", 0.6667, 0.1667, 0.2529], ["H", 0.8333, 0.5, 0.2529], ["H", 0.0, 0.8333, 0.2529], ["H", 1.0, 0.3333, 0.2529], ["Nd", 0.4399, 0.5185, 0.7116], ["O", 0.9734, 0.4404, 0.6828], ["Nd", 0.0371, 0.5657, 0.9089], ["O", 0.8604, 0.1064, 0.6973], ["Nd", 0.7444, 0.4276, 0.6713], ["O", 0.5566, 0.4697, 0.6725], ["O", 0.4234, 0.5076, 0.7638], ["O", 0.3825, 0.6235, 0.8008], ["O", 0.8111, 0.5147, 0.9231], ["O", 0.2861, 0.5948, 0.9054], ["O", 0.8343, 0.7284, 0.9634], ["O", 0.5812, 0.9521, 0.7319], ["B", 0.8354, 0.7601, 0.811], ["O", 0.2135, 0.2136, 0.9143], ["O", 0.9908, 0.9069, 0.7674], ["B", 0.3483, 0.5508, 0.885], ["Nd", 0.0431, 0.2006, 0.7911], ["B", 0.6789, 0.0614, 0.9484], ["O", 0.77, 0.7956, 0.7425], ["B", 0.8129, 0.4545, 0.9486], ["O", 0.7688, 0.6586, 0.7048], ["O", 0.3803, 0.5155, 0.6589], ["O", 0.442, 0.5079, 0.895], ["O", 0.0333, 0.4999, 0.8619], ["O", 0.9091, 0.3057, 0.7785], ["B", 0.9052, 0.8573, 0.9496], ["O", 0.0233, 0.0223, 0.6252], ["B", 0.0564, 0.5755, 0.6921], ["O", 0.4205, 0.7136, 0.7292], ["O", 0.8037, 0.133, 0.9619], ["O", 0.9437, 0.8527, 0.8281], ["O", 0.0427, 0.5492, 0.7921], ["B", 0.7324, 0.7397, 0.6881], ["B", 0.4751, 0.8426, 0.7169], ["O", 0.5279, 0.5293, 0.9601], ["O", 0.1258, 0.0982, 0.8324], ["B", 0.0065, 0.3695, 0.8698], ["O", 0.1918, 0.3884, 0.6274], ["O", 0.1757, 0.7987, 0.9019], ["O", 0.5962, 0.2372, 0.7553], ["B", 0.625, 0.3321, 0.7338], ["O", 0.3754, 0.0717, 0.7925], ["O", 0.6502, 0.2942, 0.6273], ["O", 0.534, 0.0346, 0.6288], ["B", 0.9923, 0.9927, 0.8314], ["O", 0.6927, 0.3626, 0.9617], ["O", 0.5701, 0.9178, 0.8783], ["B", 0.7922, 0.6853, 0.7342], ["O", 0.1016, 0.619, 0.7177], ["O", 0.7963, 0.4096, 0.8021], ["O", 0.2775, 0.128, 0.6283], ["B", 0.3883, 0.9529, 0.7903], ["O", 0.8048, 0.6249, 0.8129], ["B", 0.7274, 0.4896, 0.8037], ["O", 0.8937, 0.041, 0.8303], ["O", 0.3731, 0.8621, 0.8489], ["B", 0.2693, 0.937, 0.9025], ["O", 0.3291, 0.6424, 0.626], ["Nd", 0.0296, 0.0324, 0.7245], ["Nd", 0.0799, 0.7416, 0.7548], ["B", 0.1477, 0.0889, 0.6384], ["O", 0.8704, 0.8621, 0.9227], ["O", 0.1603, 0.8046, 0.6292], ["O", 0.0007, 0.5493, 0.6279], ["O", 0.904, 0.0677, 0.8796], ["Nd", 0.5558, 0.7981, 0.771], ["Nd", 0.967, 0.1316, 0.9247], ["O", 0.5499, 0.9996, 0.961], ["B", 0.4456, 0.9164, 0.872], ["O", 0.3064, 0.5241, 0.858], ["O", 0.2762, 0.8216, 0.7868], ["O", 0.2113, 0.8175, 0.9624], ["O", 0.829, 0.8228, 0.6675], ["B", 0.6089, 0.1674, 0.6406], ["O", 0.2924, 0.3728, 0.8039], ["B", 0.2467, 0.2075, 0.6858], ["Nd", 0.3977, 0.2727, 0.7681], ["Nd", 0.6716, 0.6357, 0.9225], ["O", 0.589, 0.8021, 0.9191], ["O", 0.6139, 0.7427, 0.6902], ["O", 0.0081, 0.341, 0.8979], ["Nd", 0.0115, 0.2689, 0.6651], ["O", 0.1337, 0.1205, 0.6666], ["O", 0.3225, 0.626, 0.9634], ["B", 0.7899, 0.7849, 0.6393], ["O", 0.1676, 0.1976, 0.7548], ["B", 0.9205, 0.1242, 0.8548], ["O", 0.33, 0.1599, 0.6937], ["O", 0.4725, 0.2423, 0.8493], ["B", 0.263, 0.1444, 0.9307], ["O", 0.8431, 0.1581, 0.6314], ["O", 0.4051, 0.9781, 0.8934], ["O", 0.9474, 0.4917, 0.959], ["B", 0.2998, 0.5181, 0.6365], ["O", 0.5443, 0.394, 0.7309], ["O", 0.5169, 0.4831, 0.6241], ["Nd", 0.3188, 0.3029, 0.8525], ["O", 0.7675, 0.8048, 0.793], ["O", 0.4388, 0.8735, 0.6912], ["B", 0.6228, 0.9196, 0.9047], ["B", 0.4876, 0.4876, 0.6511], ["O", 0.0905, 0.6814, 0.6705], ["O", 0.5881, 0.4111, 0.8014], ["B", 0.3658, 0.5017, 0.7896], ["Nd", 0.3124, 0.4375, 0.9389], ["O", 0.1099, 0.3014, 0.9619], ["Nd", 0.2686, 0.9308, 0.6804], ["O", 0.1331, 0.8995, 0.7171], ["O", 0.9723, 0.2668, 0.8487], ["O", 0.6436, 0.1765, 0.6683], ["Nd", 0.2259, 0.6538, 0.8273], ["O", 0.3172, 0.1961, 0.9572], ["O", 0.2252, 0.3096, 0.6968], ["O", 0.9925, 0.9829, 0.9626], ["O", 0.2559, 0.0277, 0.9194], ["O", 0.8525, 0.0196, 0.7637], ["B", 0.8539, 0.8857, 0.7677], ["B", 0.9227, 0.4265, 0.7905], ["Nd", 0.6689, 0.9656, 0.6667], ["Nd", 0.7624, 0.1725, 0.738], ["O", 0.7287, 0.3489, 0.7156], ["O", 0.8268, 0.6967, 0.6274], ["O", 0.8413, 0.6221, 0.75], ["Nd", 0.582, 0.1953, 0.817], ["B", 0.0821, 0.6737, 0.641], ["O", 0.6931, 0.0476, 0.9196], ["Nd", 0.3639, 0.802, 0.9354], ["O", 0.7055, 0.8323, 0.6278], ["O", 0.5236, 0.9733, 0.7932]]}, "definitions": "The barrier for holes is the channel's valence edge less the insulator's, and that for electrons is the insulator's conduction edge less the channel's. By our own rule, the glass's valence edge passes over one filled level for every 20 anions, which in oxides usually puts it 0.2 to 0.7 eV under the highest, and with nitrogen can put it further. Its conduction edge passes over up to as many empty levels that are spread over fewer than ten atoms.", "run_times": ["r²SCAN and HSE06 on the channel's crystal in our DFT code (4 atoms): 11 s on 16 vCPUs (Intel Xeon).", "melt, quench and vibrations of the glass with PET-MAD, 6 runs (115 atoms): 2,165 to 6,519 s each on 4 vCPUs (AMD EPYC).", "r²SCAN relaxation of the glass in our DFT code, 6 runs (115 atoms): 483 to 1,051 s each on 16 vCPUs (Intel Xeon).", "levels of the glass in our DFT code, once with HSE06 and twice with dielectric-dependent PBE0, 6 runs (115 atoms): 318 to 450 s each on 16 vCPUs (Intel Xeon).", "melt and quench of the insulator on the channel with PET-MAD, 10 runs (297 atoms): 1,228 to 1,714 s each on 16 vCPUs (AMD EPYC).", "r²SCAN relaxation of the stack in our DFT code, 10 runs (387 atoms): 677 to 1,624 s each on 16 vCPUs (Intel Xeon)."]}